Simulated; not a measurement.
{"formula": "Y4MgZn5", "space_group": "P4/mmm", "property": "relaxed structure and formation energy", "method": {"name": "r²SCAN", "program": "dft", "known_error": "On alloys and other crystals with few anions or none in our tests, it missed measured formation enthalpies by 0.05 eV per atom and volumes by 1.5% on average. Its competing phases and elements may have used any of our builds. Put on one zero, their energies agreed within 0.13 meV per atom in nine of ten, but about one magnetic run in fifty ended in another state."}, "notes": ["A learned potential took the relaxation's first steps, and DFT finished it. No distortion of lower symmetry was looked for, except any that an order of spins or orbitals brings, so the crystal may be unstable against one.", "The hull is built from a list of measured and predicted phases of these elements, in the same method. Most of those were relaxed by a learned potential and then loosely by DFT, which in a few left the potential's cell as it was.", "In our tests the cohesive energies of 22 transition metals missed by 0.4 eV per atom on average, and a compound carries its elements' errors in proportion.", "The states at the Fermi level are averaged over about 0.1 eV.", "A label such as Y1 counts that element's sites, in the structure's order.", "The formation energy is relative to hcp Y (ferromagnetic in r²SCAN, unlike the real metal; the moments lower that metal by about 40 meV per Y atom), hcp Mg and hcp Zn.", "Our list of phases has no other structure of this formula, so none was compared."], "values": {"formation_energy_eV_per_atom": -0.324, "energy_above_hull_meV_per_atom": 61, "cohesive_energy_eV_per_atom": 2.88, "band_gap_eV": 0.0, "states_at_fermi_level_per_eV_per_atom": 0.73, "unenhanced_sommerfeld_coefficient_mJ_per_K2_per_mol_of_atoms": 1.71, "density_g_per_cm3": 5.43, "volume_Å3_per_atom": 21.6, "magnetic_order": "none", "dimensions_of_bonding": 3, "is_polar": false, "nearest_neighbours_Å": {"Mg–Zn": 2.9, "Y–Zn": 3.06}, "neighbours": {"Y1": "8 Zn (4 at 3.07 and 4 at 3.11 Å), 1 Mg at 3.36 Å and 5 Y (4 at 3.51 and 1 at 3.59 Å)", "Y2": "8 Zn (4 at 3.06 and 4 at 3.07 Å) and 6 Y (4 at 3.51, 1 at 3.59 and 1 at 3.60 Å)", "Mg": "8 Zn at 2.90 Å and 2 Y at 3.36 Å", "Zn1": "8 Y at 3.07 Å", "Zn2": "4 Mg at 2.90 Å, 1 Zn at 3.00 Å and 4 Y at 3.11 Å", "Zn3": "8 Y (4 at 3.06 and 4 at 3.07 Å)"}, "shortest_distances_of_other_pairs_Å": {"Mg–Mg": 3.51}, "lowest_mixture_of_other_formulas": [{"formula": "YZn", "space_group": "Pm-3m", "share_of_atoms": 0.4, "formation_energy_eV_per_atom": -0.385, "structure_is_from": "the Materials Project"}, {"formula": "YZn2", "space_group": "Imma", "share_of_atoms": 0.3, "formation_energy_eV_per_atom": -0.453, "structure_is_by_analogy": true}, {"formula": "YMgZn", "space_group": "P-62m", "share_of_atoms": 0.3, "formation_energy_eV_per_atom": -0.317, "structure_is_from": "the Materials Project"}], "energy_above_that_mixture_meV_per_atom": 61}, "structure": {"cell": {"a": 3.512, "c": 17.508}, "sites": [["Y", "2g", 0, 0, 0.1921], ["Y", "2g", 0, 0, 0.3972], ["Mg", "1a", 0, 0, 0], ["Zn", "1d", 0.5, 0.5, 0.5], ["Zn", "2h", 0.5, 0.5, 0.0857], ["Zn", "2h", 0.5, 0.5, 0.2953]], "relaxed_in": "r²SCAN", "before_relaxation": {"source": "a calculated one from the Alexandria database", "space_group": "P4/mmm", "cell": {"a": 3.543, "c": 17.504}, "sites": [["Y", "2g", 0, 0, 0.1919], ["Y", "2g", 0, 0, 0.397], ["Mg", "1a", 0, 0, 0], ["Zn", "1d", 0.5, 0.5, 0.5], ["Zn", "2h", 0.5, 0.5, 0.0854], ["Zn", "2h", 0.5, 0.5, 0.295]]}}, "notes_on_the_results": {"notes": ["No lower state came from starting with parallel or opposed spins. The relaxation ended with a net 0.20 μB in its cell of 10 atoms, which counts as only a trace, so the final run had no spin."]}, "run_times": {"relaxation_and_ground_state": ["The learned potential PET-MAD, first guess at the structure, which DFT may not use (10 atoms): 14 s on 4 vCPUs (AMD EPYC).", "r²SCAN single point, 15 runs: from 9 s (10 atoms, 144 k-points, light settings) to 35 s (10 atoms, 144 k-points, spin-polarised, light settings) on 4 vCPUs (AMD EPYC), summing to 5.3 min.", "r²SCAN single point, 2 runs (20 atoms, 81 k-points, spin-polarised, light settings): 8 to 9 s each on 16 vCPUs (AMD EPYC).", "r²SCAN relaxation, 3 runs (10 atoms): from 13 s (392 k-points, 4 steps) to 24 s (256 k-points, spin-polarised, 5 steps) on 16 vCPUs (AMD EPYC), summing to 55 s.", "r²SCAN single point with band energies (10 atoms, 256 k-points, bands at 130 k-points): 9 s on 16 vCPUs (AMD EPYC).", "Together these used 44 vCPU-minutes."]}}